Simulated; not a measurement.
{"formula": "Na2AuSn3", "space_group": "P6_3/mmc", "property": "electric field gradients and quadrupole couplings", "method": {"name": "r²SCAN", "program": "dft", "known_error": "These runs use's own PAW data, which differ from the ground state's."}, "notes": ["The gradients are for atoms at rest. Vzz is the tensor's principal value of largest size. A coupling is the size of eQVzz/h, for the isotope's tabulated quadrupole moment Q (Stone, IAEA, INDC(NDS)-0833, 2021). A site's number counts its element's sites in the structure's order.", "Spin–orbit coupling is left out, which can move the gradients at and beside Au and Sn. In our tests it moved some heavy elements' by next to nothing, and Bi's in Bi₂Se₃ by over half."], "structure": {"cell": {"a": 9.669, "c": 7.579}, "sites": [["Na", "2b", 0, 0, 0.25], ["Na", "6h", 0.4677, 0.9354, 0.25], ["Au", "4f", "1/3", "2/3", 0.537], ["Sn", "12k", 0.1711, 0.3422, 0.5542]], "relaxed_in": "r²SCAN", "starting_structure": "a calculated one from the Materials Project"}, "values": {"sites": {"Na1": {"Vzz_1e21_V_per_m2": 0.33, "asymmetry": 0.0, "isotope": "23Na", "quadrupole_coupling_size_MHz": 0.819, "highest_NQR_line_MHz": 0.409}, "Na2": {"Vzz_1e21_V_per_m2": 0.41, "asymmetry": 0.74, "isotope": "23Na", "quadrupole_coupling_size_MHz": 1.02, "highest_NQR_line_MHz": 0.555}, "Au": {"Vzz_1e21_V_per_m2": 35.1, "asymmetry": 0.0, "Vzz_axis": "along c", "isotope": "197Au", "quadrupole_coupling_size_MHz": 464, "highest_NQR_line_MHz": 232}, "Sn": {"Vzz_1e21_V_per_m2": -10.6, "asymmetry": 0.01}}}, "ground_state": {"method": "r²SCAN", "program": "dft", "energy_above_hull_meV_per_atom": 0, "magnetic_order": "none"}, "notes_on_the_results": {"notes": ["By Löwdin's projections in the DFT code, Au's d orbitals hold 9.74 electrons, and dxy + dx²−y² − (dxz + dyz)/2 − dz² is −0.07, with z along the axis of Vzz. These counts move charge from anions to cations, so they compare only between sites with like neighbours, and to about 0.03 electron. A positive imbalance makes Vzz more positive, but uneven p orbitals, which aren't counted, often outweigh it.", "The gradient at Au is less sure than the known error says. Those of linear gold(I) were 11 to 38% too small, and those of square-planar gold(III) up to 1.9 mm/s off, most of all where the measured one is near zero.", "At Na1, Na2 and Sn, a coarser mesh of k-points may change the gradient by up to a quarter, or by 0.04 × 10²¹ V/m² where it is small."]}, "run_times": {"this_property": ["r²SCAN single point with electric field gradients (24 atoms, 441 k-points): 90 s on 4 vCPUs (Intel Xeon).", "r²SCAN single point with electric field gradients on a coarser k-mesh as a check (24 atoms, 175 k-points): 57 s on 4 vCPUs (Intel Xeon).", "r²SCAN single point (24 atoms, 175 k-points): 22 s on 16 vCPUs (AMD EPYC).", "Together these used 16 vCPU-minutes."]}}